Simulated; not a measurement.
{"formula": "K2GeSe2S", "space_group": "P-1", "property": "refractive index and optical absorption", "method": {"name": "r²SCAN+rVV10 by independent particles, moved to HSE06's gap, without excitons, local fields, phonons or spin–orbit coupling", "program": "dft", "known_error": "In our tests on 54 crystals with direct gaps over 1.2 eV, it missed the refractive index measured below the gap by 3% on average, while Abbe numbers were about a quarter too high, and absorption near the edge was often only half the measured."}, "notes": ["The onsets share the error of HSE06's gap. In our tests on 150 semiconductors to which it gave 1 to 4 eV, HSE06 missed the measured gap by 0.3 eV on average, and was up to about 1 eV too narrow in ionic ones.", "Coordinates of k are in the reciprocal axes of the conventional cell.", "The remaining notes are on the crystal's structure and ground state.", "The gap in r²SCAN+rVV10 is typically 20 to 30% too narrow, by our tests."], "values": {"refractive_index_at_long_wavelengths": 2.05, "electronic_permittivity": 4.19, "refractive_index_at_589_nm": 2.14, "refractive_index_at_589_nm_by_polarisation": {"at 10° from a": 2.01, "at 33° from c": 2.16, "at 36° from b": 2.23}, "birefringence_at_long_wavelengths": 0.188, "birefringence_at_589_nm": 0.227, "abbe_number": 15, "onset_of_direct_absorption_at_1_per_μm_eV": 3.33, "onset_above_band_gap_eV": 0.32, "onset_of_direct_absorption_at_10_per_μm_eV": 3.77, "direct_absorption_at_589_nm_per_μm": 0, "efficiency_of_an_ideal_solar_cell_0.5_μm_thick_by_direct_absorption_percent": 2.3}, "structure": {"cell": {"a": 6.742, "b": 7.372, "c": 8.337, "alpha": 75.33, "beta": 71.61, "gamma": 66.89}, "sites": [["K", "2i", 0.0967, 0.1968, 0.1313], ["K", "2i", 0.3444, 0.5561, 0.3154], ["Ge", "2i", 0.3666, 0.0552, 0.6827], ["Se", "2i", 0.163, 0.3809, 0.721], ["Se", "2i", 0.3758, 0.8108, 0.9171], ["S", "2i", 0.2822, 0.9622, 0.4749]], "relaxed_in": "r²SCAN+rVV10", "starting_structure": "a calculated one from the Open Quantum Materials Database"}, "ground_state": {"method": "r²SCAN+rVV10", "program": "dft", "energy_above_hull_meV_per_atom": 0, "magnetic_order": "none"}, "notes_on_the_results": {"notes": ["Every transition is moved up by 0.70 eV, which makes the least direct gap 3.06 eV, as in HSE06. The band gap in HSE06 is 3.01 eV, and without phonons nothing is absorbed between the two.", "The transition across r²SCAN+rVV10's least direct gap, at the zone-boundary point k = (0, 0.5, 0), is weak: its Kane energy 2|p|²/m is 0.05 eV, as a mean over polarisations. The first transition at that point whose mean Kane energy is 1 eV or more lies 1.49 eV higher.", "The polarisations' onsets lie close together: their spread, from where one reaches 1 per μm to where all do, is 0.04 eV.", "Up to 10 eV, the mean ε₂, smoothed by 0.1 eV, has peaks of 4.0 at 4.8 eV, 5.5 at 6.4 eV, 7.9 at 7.3 eV and 6.5 at 8.2 eV.", "Sunlight (AM1.5G) offers 1.8 mA/cm² above the band gap of 3.01 eV, of which a film 500 nm thick on a mirror, with no reflection at its front, absorbs 0.9. With only the radiative loss of a perfect absorber with that gap, a film's efficiency would be 2.3%."]}, "run_times": {"this_property": ["HSE06 single point with band energies (12 atoms, 36 k-points, bands at 7 k-points): 11 s on 16 vCPUs (AMD EPYC).", "r²SCAN+rVV10 single point with independent-particle optics (12 atoms, 48 k-points, 24-point k-mesh for the optics, 133 bands, k·p interpolation between the k-points): 25 s on 16 vCPUs (Intel Xeon).", "r²SCAN+rVV10 single point with independent-particle optics (12 atoms, 48 k-points, 1 k-point for the optics, 23 empty bands): 15 s on 16 vCPUs (Intel Xeon).", "Together these used 14 vCPU-minutes."]}}